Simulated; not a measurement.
{"formula": "SbTeI", "space_group": "C2/m", "property": "relaxed structure and ground state", "method": {"name": "revTPSS", "program": "VASP 6.6.1", "in_general": "The crystal is relaxed with density functional theory in VASP, a plane-wave PAW code, using revTPSS, a meta-GGA functional, with spin. DFT starts from a learned potential's guess (PET-MAD or PET-OMat) where that lies near the starting structure, and from the starting structure too where the guess goes far. A few collinear magnetic orders are tried wherever a moment survives, and the relaxation keeps the starting symmetry unless such an order lowers it. All this is at 0 K, for perfectly ordered crystals, without zero-point energy, spin–orbit coupling, a Hubbard U or long-range dispersion forces. VASP gives the energies, forces and stresses, and our own optimiser moves the atoms and the cell, with the stress corrected for the finite cutoff.", "caveats": ["Spin–orbit coupling, which is left out, may narrow this gap. In our tests on 207 iodides, pooled over methods from PBE and r²SCAN to hybrids and G₀W₀, it took 0.2 eV off the gap in the median, and up to 0.5.", "In our tests this functional took one or more elements, which it isn't run on, to energies that seem too low by over 0.1 eV per atom. A compound could do the same.", "It is sometimes given in P-1, a subgroup of this structure's C2/m."]}, "values": {"volume_Å3_per_atom": 35.83, "density_g_per_cm3": 5.81, "formation_energy_eV_per_atom": -0.254, "band_gap_eV": 0.84, "least_direct_gap_eV": 1.19, "magnetic_order": "none"}, "structure": {"cell": {"a": 14.168, "b": 4.225, "c": 9.334, "beta": 129.68}, "sites": [["Sb", "4i", 0.1343, 0, 0.2508], ["Te", "4i", 0.1759, 0, 0.5921], ["I", "4i", 0.4238, 0, 0.1351]], "relaxed_in": "revTPSS", "starting_structure": "a measured one from the Crystallography Open Database", "before_relaxation": {"space_group": "C2/m", "cell": {"a": 13.676, "b": 4.228, "c": 9.194, "beta": 128.59}, "sites": [["Sb", "4i", 0.1342, 0, 0.2534], ["Te", "4i", 0.174, 0, 0.5944], ["I", "4i", 0.4184, 0, 0.1365]]}}, "measured": ["Measured at an unlisted temperature: a = 13.676 Å, b = 4.228 Å, c = 9.194 Å and β = 128.59° (Ibanez et al., Journal of Solid State Chemistry, 1983; COD 1008205). The relaxed volume is 3.5% larger. In the measured cell, the relaxed fractional coordinates put every atom within 0.09 Å of its measured place."], "notes_on_the_results": {"notes": ["Relaxed SbTeI: space group C2/m, 6 atoms in the primitive cell, 35.83 Å³ per atom, 5.81 g/cm³", "Neighbours: Sb has 3 Te (1 at 2.85 and 2 at 2.97 Å), 4 I (2 at 3.23 and 2 at 3.79 Å) and 1 Sb at 3.69 Å. Te has 3 Sb (1 at 2.85 and 2 at 2.97 Å). I has 4 Sb (2 at 3.23 and 2 at 3.79 Å, the nearest two 82° apart).", "The strongest bonds, judged by their lengths, form chains, and the shortest contact between those is Sb–Sb at 3.69 Å.", "Formation energy: −0.254 eV per atom, from rhombohedral Sb (space group R-3m), trigonal Te (space group P3_121) and solid I₂ (space group Cmce).", "Magnetism: no moments survive from a start with parallel spins.", "Band gap (revTPSS): 0.84 eV, indirect, from a point near k = (0.01, 0.15, −0.01) to a point near k = (0.16, 0, 0.42). The least direct gap is 1.19 eV, at the zone-boundary point k = (0, 0, 0.5). Spin–orbit coupling, which is left out, may narrow this gap. In our tests on 207 iodides, pooled over methods from PBE and r²SCAN to hybrids and G₀W₀, it took 0.2 eV off the gap in the median, and up to 0.5. Here k is in the reciprocal axes of the conventional cell."]}, "run_times": {"this_calculation": ["VASP, revTPSS single point (6 atoms, 24 k-points, spin-polarised, light settings): 4.6 min on 4 vCPUs (Intel Xeon).", "The learned potential PET-OMat, finite-difference Hessian to precondition DFT's relaxation, 2 runs (6 atoms): 8 to 16 s each on 4 vCPUs (AMD EPYC).", "VASP, revTPSS relaxation, 2 runs (6 atoms): 5.6 min (108 k-points, 4 steps) and 9.3 min (48 k-points, 5 steps) on 16 vCPUs (AMD EPYC).", "VASP, revTPSS single point with band energies (6 atoms, 48 k-points, bands at 133 k-points): 10 min on 4 vCPUs (AMD EPYC).", "Together these used 5.0 vCPU-hours."]}}